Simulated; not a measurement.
{"molecule": "In(acac)", "what": "The cross section and rate for the ionisation of (acetylacetonato)indium by electrons, with its polarisability, in the gas", "formula": "C5H7InO2", "ligands": {"acac": "acetylacetonato"}, "about": "Each species is calculated as one molecule in vacuum, in its lowest form found. Molecules are chosen to fill series, and some have never been made.", "series": ["The ions of M(acac), in the gas", "The ions of InX, in the gas", "The ions of InMeₙ(acac), in the gas", "The ions of In(acac)ₙ, in the gas"], "method": {"structure": "The lowest form found of the neutral, a singlet, from starts that the learned potential OrbMol-v2 proposed. It was relaxed in ωB97X-D3(BJ), in PySCF.", "cross_section": "The binary-encounter-Bethe (BEB) model of Kim and Rudd (Phys. Rev. A 50, 3954), a formula with no fitted constant, on the binding and kinetic energies of Hartree–Fock orbitals from PySCF 2.15.1. Those are in def2-TZVP. The level with the largest share (99%) of the orbital that ωB97X-D3(BJ)'s ion lacks is moved to ωB97M-V's vertical ionisation energy, as is any that lies above that, and the others keep Hartree–Fock's energies, which are often too deep. The rates depend strongly on those levels, so they're rougher than the peak. It's the total over all the ions that a collision gives, but leaves out excitation followed by autoionisation. Orbitals of like energies are listed together. Atoms beyond Ne have that basis uncontracted, and SBKJC core potentials, after Huo and Kim (Chem. Phys. Lett. 319, 576). Ionisation from those cores is left out.", "on_G₀W₀'s_levels": "The same sum, on ωB97X-D3(BJ)'s orbitals in that basis, with their binding energies from PySCF's G₀W₀ (density-fitted, by analytic continuation), and with no level moved. Each estimates a band of the photoelectron spectrum, without spin–orbit coupling, though beyond about 20 eV a real band often breaks up into satellites. Levels that DFT puts deeper than 40 eV only keep DFT's energies, and are marked so. A level's make-up is Löwdin's, in the free atoms' orbitals.", "dipole_and_polarisability": "ωB97M-V without its VV10 term, in PySCF, with all electrons in x2c-TZVPPall and diffuse functions. The polarisability is the electronic part alone, from the dipole in small static fields."}, "checks_against_measurements": ["On 13 measured peak cross sections of main-group molecules (etchants, CO2 and halides of Si, Ga, Ge and Sn), BEB on Hartree–Fock's levels is off by a mean of 1.54 Å² (20.6%), and it misses the limits that were set beforehand (20% in values, 50% in their differences, and 85% of those with the right sign). Its mean signed error is -9.8%, and its largest is 3.71 Å². Its differences between related molecules are 38% off, and 10 of the 11 that are clearly not zero have the right sign. On those 13, BEB on G₀W₀'s levels is off by 22.7%, and misses the limits too. On 7 more (alcohols, oxides of nitrogen and C2H2), which are too few to judge, the two are off by 12.5% and 20.6%, or 16.1% and 19.5% with a rough value for SiMe4.", "The rates, and the cross sections away from the peak, aren't checked.", "On 240 measured photoelectron bands up to 20 eV, of 50 small closed-shell molecules with no metal (matched in order), G₀W₀ is off by a mean of 0.24 eV (1.6%) and at most 1.0 eV, which passes the limit of 3% that was set beforehand. On 58 measured first bands of closed shells, many with heavy atoms, G₀W₀ is off by a mean of 0.15 eV (1.3%) and at most 0.5 eV, which passes the limit of 3% that was set beforehand. Radicals' aren't checked.", "On 16 measured polarisabilities (of hydrides, halides, three metallocenes and OsO4), ωB97M-V is off by a mean of 0.31 Å³ (3.6%), which passes the limit of 6% that was set beforehand, as do its trends. It had no case like this one, so this counts as unchecked."], "vertical_ionisation_energy_eV": {"ωB97M-V": 8.45, "PBE0-D3(BJ)": 8.3, "r²SCAN-D4": 8.2, "B2GP-PLYP-D3(BJ)": 8.5, "CCSD(T)": 8.51}, "Hartree–Fock_orbitals_[binding_eV,kinetic_eV,electrons]": [[8.2, 22.8, 2, "moved to the ionisation energy"], [9.1, 37.0, 2, "moved to the ionisation energy"], [11.3, 60.8, 2], [13.0, 53.8, 2], [13.6, 48.7, 2], [14.2, 39.4, 2], [14.8, 33.9, 2], [15.3, 29.4, 2], [15.4, 40.7, 2], [16.1, 29.8, 2], [16.3, 46.5, 2], [16.6, 30.9, 2], [18.0, 36.9, 2], [18.2, 51.8, 2], [20.0, 51.8, 2], [21.8, 47.5, 2], [26.0, 38.8, 2], [26.9, 101.1, 2], [27.0, 122.0, 8], [27.7, 58.6, 2], [28.9, 45.3, 2], [37.3, 69.9, 4], [96.5, 89.5, 6], [143.8, 59.7, 2], [306.6, 435.9, 10], [558.9, 794.4, 4]], "BEB_cross_section_Å²": {"10 eV": 0.662, "12 eV": 1.53, "15 eV": 2.96, "20 eV": 6.29, "30 eV": 11.5, "50 eV": 16.4, "70 eV": 17.8, "100 eV": 17.6, "200 eV": 14.5, "500 eV": 8.86, "1000 eV": 5.47}, "its_peak": {"eV": 80, "Å²": 17.9}, "BEB_rate_coefficient_for_Maxwellian_electrons_m³_per_s": {"kT = 2 eV": {"value": 7.7e-16, "with_the_methods'_highest_and_lowest_ionisation_energies": [7.4e-16, 9e-16]}, "kT = 3 eV": {"value": 4.7e-15, "with_the_methods'_highest_and_lowest_ionisation_energies": [4.6e-15, 5.2e-15]}, "kT = 5 eV": {"value": 2.5e-14, "with_the_methods'_highest_and_lowest_ionisation_energies": [2.5e-14, 2.7e-14]}, "kT = 10 eV": {"value": 1.2e-13, "with_the_methods'_highest_and_lowest_ionisation_energies": [1.2e-13, 1.3e-13]}}, "on_G₀W₀'s_levels": {"G₀W₀_levels_[binding_eV,kinetic_eV,electrons,make-up]": [[8.6, 30.0, 2, "64% In 5s"], [8.6, 41.5, 2, "61% C 2p, 34% O 2p"], [9.6, 64.0, 2, "69% O 2p, 26% C 2p"], [11.3, 54.4, 2, "61% O 2p"], [12.2, 49.5, 2, "59% O 2p, 28% C 2p"], [12.9, 39.1, 2, "43% C 2p, 33% O 2p"], [13.6, 35.9, 2, "59% C 2p, 30% H 1s"], [14.2, 32.5, 2, "55% C 2p, 33% H 1s"], [14.2, 38.4, 2, "47% C 2p, 23% H 1s"], [14.5, 47.0, 2, "49% C 2p, 36% O 2p"], [15.0, 30.5, 4, "60% C 2p"], [16.0, 35.7, 2, "58% C 2p"], [16.0, 52.0, 2, "38% C 2p, 38% O 2p"], [17.6, 51.6, 2, "42% O 2p"], [19.1, 47.6, 2, "43% C 2p, 26% C 2s"], [22.6, 45.9, 2, "41% C 2s, 27% C 2p"], [23.7, 117.2, 10, "95% In 4d"], [24.0, 48.4, 2, "43% C 2s"], [24.6, 45.9, 2, "53% C 2s, 22% C 2p"], [31.2, 70.3, 4, "56% O 2s"], [84.2, 89.8, 6, "100% In 4p", "DFT's"], [127.4, 60.5, 2, "100% In 4s", "DFT's"], [280.4, 435.5, 10, "99% C 1s", "DFT's"], [522.5, 793.8, 4, "100% O 1s", "DFT's"]], "BEB_cross_section_Å²": {"10 eV": 0.516, "12 eV": 1.46, "15 eV": 3.34, "20 eV": 7.47, "30 eV": 13.6, "50 eV": 19.0, "70 eV": 20.3, "100 eV": 20.1, "200 eV": 16.5, "500 eV": 9.98, "1000 eV": 6.14}, "its_peak": {"eV": 78, "Å²": 20.4}, "BEB_rate_coefficient_for_Maxwellian_electrons_m³_per_s": {"kT = 2 eV": 7.5e-16, "kT = 3 eV": 5e-15, "kT = 5 eV": 2.9e-14, "kT = 10 eV": 1.4e-13}, "agreement": "Its first level, at 8.64 eV, is 2% above ωB97M-V's vertical ionisation energy. Its peak is 14% above that on Hartree–Fock's levels, and its rate at kT = 3 eV is 6% above theirs."}, "in_ωB97M-V": {"dipole_moment_D": 1.82, "mean_polarisability_Å³": 17.2}, "atoms_in_ωB97X-D3(BJ)_Å": "In 0.000 0.000 0.000; C 4.480 -0.660 -0.477; C 3.108 -0.118 -0.807; O 2.176 -0.475 -0.018; C 2.958 0.719 -1.930; C 1.749 1.298 -2.363; C 1.756 2.176 -3.594; O 0.615 1.151 -1.805; H 4.753 -0.342 0.541; H 4.436 -1.761 -0.471; H 5.252 -0.328 -1.184; H 3.853 0.937 -2.514; H 1.376 3.173 -3.322; H 1.059 1.755 -4.335; H 2.754 2.274 -4.042", "run_times": ["ωB97X-D3(BJ) relaxations of a neutral species, with its vibrations, and its single points in four functionals and with spin–orbit coupling, and its ions at that structure, its Hartree–Fock orbitals and its dipole in small fields, in PySCF (15 atoms): 1,135 s on 8 vCPUs (Intel Xeon).", "ωB97X-D3(BJ) single points of a neutral and its cation, with the neutral's Hartree–Fock orbitals and G0W0 levels, in PySCF (15 atoms): 165 s on 8 vCPUs (Intel Xeon)."]}